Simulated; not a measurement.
{"formula": "Sc6In2O", "space_group": "Fm-3m", "property": "surface energy and work function", "of": {"face": "(1 1 1)", "termination": "half a plane of O, with Sc3In at 1.30 Å beneath it as cut"}, "method": {"name": "r²SCAN on a slab", "program": "dft", "known_error": "In our r²SCAN tests on four faces of Fe and Ni, work functions were 0.25 to 1.0 eV too low, and Fe's mean surface energy matched measurement; other magnets' are untested."}, "notes": ["The slab was started in the crystal's magnetic order, and no other was tried at the face.", "The surface stress is rough: in our test on one face of a metal, it went from 0.8 to 1.9 N/m with the mesh and the thickness.", "The cut leaves half of one plane on each side, and a face that ends in a whole plane can have very different values.", "The cut breaks 17.2 Sc–In (3.18 Å), 17.2 Sc–Sc (3.18 Å) and 8.6 Sc–O (2.25 Å) bonds per nm², for the two new faces together.", "The slab is bare and stoichiometric. A learned potential (PET-OMat) chose its cut and starting positions, from which r²SCAN relaxed it. A reconstruction may have been missed, and no other thickness was tried.", "The remaining notes are on the crystal's structure and ground state.", "r²SCAN can give a metal moments that are too large, or that the real one lacks, and can choose the wrong order."], "values": {"surface_energy_J_per_m2": 1.1, "work_function_eV": 3.82, "tensile_surface_stress_averaged_over_directions_N_per_m": 0.1, "outer_atoms_move_out_from_slab_middle_A": {"O": -0.43}}, "structure": {"cell": {"a": 8.981}, "sites": [["Sc", "24e", 0.2504, 0, 0], ["In", "8c", 0.25, 0.25, 0.25], ["O", "4a", 0, 0, 0]], "relaxed_in": "r²SCAN", "starting_structure": "a calculated one from the Alexandria database", "slab": {"atoms": 36, "thickness_A": 10.4, "surface_cell": {"a": 6.35, "b": 11.0, "gamma": 90.0}}}, "ground_state": {"method": "r²SCAN", "program": "dft", "energy_above_hull_meV_per_atom": 24, "magnetic_order": "ferromagnetic"}, "notes_on_the_results": {"notes": ["Another cut of this face gives 1.12 J/m², as the mean of its two sides."]}, "run_times": {"this_property": ["The learned potential PET-OMat, first guess at the structure, which DFT may not use (9 atoms): 9 s on 4 vCPUs (AMD EPYC).", "The learned potential PET-OMat, screening and relaxations of candidate slabs, 3 runs (at most 96 atoms): from 28 s (1 face) to 66 s (7 faces) on 16 vCPUs (AMD EPYC), summing to 2.2 min.", "r²SCAN relaxation in a fixed cell, 5 runs (spin-polarised, cell with vacuum): from 41 s (18 atoms, 36 k-points, 4 steps) to 2.6 min (36 atoms, 30 k-points, 5 steps) on 16 vCPUs (AMD EPYC), summing to 8.3 min.", "r²SCAN single point, 5 runs (spin-polarised, cell with vacuum): from 58 s (18 atoms, 81 k-points) to 4.9 min (36 atoms, 45 k-points) on 16 vCPUs (AMD EPYC), summing to 12 min.", "r²SCAN single point, 2 runs (spin-polarised): 48 s (9 atoms, 1,215 k-points) and 3.4 min (18 atoms, 585 k-points) on 16 vCPUs (AMD EPYC).", "r²SCAN single point, 2 runs (9 atoms, spin-polarised): 2.0 min (1,323 k-points) and 2.3 min (1,053 k-points) on 4 vCPUs.", "Together these used 7.5 vCPU-hours.", "These runs were for 5 cuts of its faces together."]}}